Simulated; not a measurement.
{"formula": "LaCrSbO6", "space_group": "Cc", "property": "dielectric response", "method": {"name": "r²SCAN+U (U = 1 eV on Cr) finite displacements for the vibrations and the Born charges, by forces and Berry phases, and HSE06 perturbation theory for the electronic permittivity, at 0 K, in its magnetic order", "program": "dft", "known_error": "In our tests of this method on magnetic insulators in which HSE06 gave a value, most of them with a U, the electronic permittivity was typically 5% from the measured one (12 crystals, whose mean errors reached 10%), and the static one typically 7% (15, many measured at room temperature, whose mean errors reached 21%)."}, "notes": ["Perturbation theory here doesn't take r²SCAN with spin, so the electronic permittivity is HSE06's, on the same structure.", "The indices and the reflectance, at normal incidence, hold well below the gap and above the vibrations, and the polarisability is by Clausius and Mossotti's relation. A single permittivity is a mean over directions, and the single index and the reflectance follow from the mean electronic permittivity. The principal indices are listed lowest first, and the birefringence is their spread.", "Tensors have x along a and y in the plane of a and b, and a Born tensor is that of the atom at its site's listed position, with a row for each direction of the field. An element's sites are numbered in the structure's order.", "The listed frequencies are harmonic, at Γ and transverse, with each degenerate set given once. Stability away from Γ wasn't calculated.", "The static permittivity is for a cell that keeps its shape, so it leaves out any part from a piezoelectric strain.", "The values leave out spin–orbit coupling.", "The remaining notes are on the crystal's structure and ground state.", "In our tests on oxides, the gap in r²SCAN with a U missed measured ones by 0.5 eV on average, and was about as often too wide as too narrow.", "r²SCAN+U can choose the wrong magnetic order, or give one to a crystal that really has none.", "With a U, an order of the d orbitals can distort a crystal far more than it really does."], "caution": "Some of these results are doubtful; see the notes after them.", "values": {"static_permittivity": 17.9, "electronic_permittivity": 4.19, "ionic_permittivity": 13.8, "refractive_index": 2.05, "principal_refractive_indices": [1.934, 2.1, 2.102], "birefringence": 0.168, "reflectance_below_the_gap": 0.118, "electronic_polarisability_Å3_per_formula_unit": 14.8, "static_permittivity_tensor": [[18.7, 0, 1.2], [0, 20.7, 0], [1.2, 0, 14.4]], "electronic_permittivity_tensor": [[4.39, 0, 0.11], [0, 4.42, 0], [0.11, 0, 3.76]], "born_charges_e": [{"site": "La", "mean": 4.64, "tensor": [[4.2, -0.1, 0.18], [0.3, 4.2, 0.07], [0.04, 0.07, 5.52]]}, {"site": "Cr", "mean": 4.22, "tensor": [[4.58, 0.14, 0.31], [0.15, 4.82, 0.35], [0.25, 0.35, 3.26]]}, {"site": "Sb", "mean": 4.58, "tensor": [[5.37, -0.1, -0.23], [-0.09, 5.54, 0.51], [0.2, -0.48, 2.82]]}, {"site": "O1", "mean": -2.22, "tensor": [[-2.15, -0.38, 0.94], [-0.3, -2.51, 0.51], [0.94, 0.13, -1.99]]}, {"site": "O2", "mean": -2.28, "tensor": [[-2.37, 0.37, -0.17], [0.41, -2.52, -0.81], [-0.3, -0.98, -1.94]]}, {"site": "O3", "mean": -2.23, "tensor": [[-2.88, 0.38, -0.89], [0.25, -1.92, -0.37], [-0.86, -0.4, -1.87]]}, {"site": "O4", "mean": -2.3, "tensor": [[-2.82, 0.14, -0.72], [0.14, -2.06, -0.52], [-0.7, -0.79, -2.01]]}, {"site": "O5", "mean": -2.21, "tensor": [[-2.09, 0.27, -0.1], [0.38, -2.6, -1.11], [-0.33, -0.87, -1.93]]}, {"site": "O6", "mean": -2.21, "tensor": [[-1.84, -0.31, 0.68], [-0.17, -2.94, 0.5], [0.75, 0.55, -1.85]]}], "infrared_active_frequencies_cm-1": [79, 81, 93, 96, 117, 120, 129, 130, 161, 167, 181, 192, 194, 218, 218, 273, 285, 288, 297, 310, 318, 321, 325, 362, 365, 367, 370, 409, 416, 463, 467, 478, 487, 493, 498, 515, 523, 534, 537, 562, 562, 594, 630, 634, 637, 639, 664, 667, 691, 694, 727], "permittivity_that_each_adds": [0.07, 0.17, 0.01, 0.0, 2.21, 1.55, 0.28, 2.16, 0.93, 0.41, 0.0, 0.06, 0.07, 0.0, 0.0, 0.36, 0.46, 0.1, 0.44, 0.29, 0.22, 0.09, 0.09, 0.06, 0.03, 0.0, 0.01, 0.98, 0.41, 0.48, 0.06, 0.28, 0.35, 0.1, 0.0, 0.27, 0.12, 0.0, 0.0, 0.0, 0.07, 0.45, 0.02, 0.06, 0.0, 0.01, 0.01, 0.0, 0.0, 0.0, 0.01], "other_optical_frequencies_cm-1": [], "highest_polar_longitudinal_frequency_cm-1": 743}, "structure": {"cell": {"a": 5.131, "b": 8.992, "c": 10.411, "beta": 90.74}, "sites": [["La", "4a", 0, 0.0049, 0], ["Cr", "4a", 0.0004, 0.3355, 0.2501], ["Sb", "4a", 0.0109, 0.3356, 0.75], ["O", "4a", 0.1355, 0.4978, 0.1439], ["O", "4a", 0.1896, 0.1875, 0.1474], ["O", "4a", 0.2118, 0.1878, 0.6447], ["O", "4a", 0.322, 0.3127, 0.3525], ["O", "4a", 0.3288, 0.3145, 0.8561], ["O", "4a", 0.3933, 0.0109, 0.8548]], "relaxed_in": "r²SCAN+U (U = 1 eV on Cr)", "starting_structure": "a calculated one from the Alexandria database"}, "ground_state": {"method": "r²SCAN+U", "program": "dft", "energy_above_hull_meV_per_atom": 22, "magnetic_order": "antiferromagnetic"}, "notes_on_the_results": {"notes": ["Of the 13.8 that the ions add to the mean permittivity, 2.21 comes from the vibration at 117 cm⁻¹ (kinetic energy 66% La, 15% O and 14% Sb), 2.16 from that at 130 cm⁻¹ (52% La and 39% O) and 1.55 from that at 120 cm⁻¹ (58% La, 21% Sb and 15% O). The lowest vibration that adds 0.1 or more is at 81 cm⁻¹ (38% Sb, 25% O, 22% La and 15% Cr), and adds 0.17. The polar vibrations' mean frequency, weighted by what each adds and taken over inverse squares, is 160 cm⁻¹.", "The lowest optical vibration's kinetic energy is 35% Sb, 26% La, 25% O and 14% Cr, and the highest one's 74% O and 17% Cr.", "Where the gap without exact exchange is narrow or closed, as it is here, HSE06's electronic permittivity can be far off.", "For comparison, the crystal was relaxed again and calculated wholly in PBEsol, with a U of 2.8 eV on Cr. Its volume there is 0.9% smaller. Its gap on the k-mesh is then 1.02 eV. That gives a mean electronic permittivity of 5.15 and a static one of 19.5, with the lowest vibration at 78 cm⁻¹. That relaxation, and any run in PBEsol with phonons or Berry phases, count in this record's times, but not in its values.", "The remaining notes are on the crystal's structure and ground state.", "The crystal's relaxation began in space group P-31c with 18 atoms in the primitive cell, and didn't keep that symmetry.", "Learned potentials relaxed some other structures of this formula and put them higher, and DFT didn't calculate them, so one may still be lower."]}, "run_times": {"this_property": ["r²SCAN+U finite-difference Γ-point phonons with their ground state (36 atoms, 54 k-points, spin-polarised): 39 min on 16 vCPUs (AMD EPYC).", "r²SCAN+U single point with Berry-phase polarisation, 55 runs (36 atoms, 160 k-points, spin-polarised): 83 s to 6.1 min each on 16 vCPUs, summing to 3.4 h.", "HSE06 single point (36 atoms, 20 k-points, spin-polarised): 33 min on 16 vCPUs (AMD EPYC).", "HSE06 DFPT permittivity and Born charges with their ground state (36 atoms, 20 k-points, further k-points of its own for the field's response, spin-polarised): 14 min on 32 vCPUs (AMD EPYC).", "PBEsol+U single point, 2 runs (36 atoms, 24 k-points, spin-polarised): 36 to 40 s each on 4 vCPUs (AMD EPYC).", "PBEsol+U search for the lowest filling of the orbitals (36 atoms, 6 k-points, spin-polarised, light settings): 2.5 min on 4 vCPUs (AMD EPYC).", "PBEsol+U relaxation, 2 runs (36 atoms, spin-polarised): 62 s (24 k-points, 11 steps) and 77 s (90 k-points, 2 steps) on 16 vCPUs (AMD EPYC).", "PBEsol+U single point with band energies, 2 runs (36 atoms, 90 k-points, spin-polarised): 61 s (bands at 10 k-points) and 1.8 min (bands at 75 k-points) on 16 vCPUs (AMD EPYC).", "PBEsol+U DFPT Γ-point phonons, permittivity and Born charges with their ground state (36 atoms, 54 k-points, further k-points of its own for the field's response, spin-polarised): 20 min on 16 vCPUs (AMD EPYC).", "Together these used 88 vCPU-hours."]}}